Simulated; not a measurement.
{"formula": "C21H30CuF6Sb", "space_group": "R3", "property": "relaxed structure and formation energy", "method": {"name": "r²SCAN+rVV10", "program": "dft", "known_error": "On molecular and organic crystals with hydrogen in our tests, none with a Hubbard U, it put 14 formation energies 0.1 eV per atom below their measured enthalpies, and made volumes 5% too small, on average. Its competing phases and elements may have used any of our builds. Put on one zero, their energies agreed within 0.13 meV per atom in nine of ten, but about one magnetic run in fifty ended in another state."}, "notes": ["The values with spin–orbit coupling rest on a further run, with no atom moved. All the others leave it out.", "The hull is built from a list of measured and predicted phases of these elements, in the same method. Most of those were relaxed by a learned potential and then loosely by DFT, which in a few left the potential's cell as it was.", "In our tests the cohesive energies of 22 transition metals missed by 0.4 eV per atom on average, and a compound carries its elements' errors in proportion.", "The formation energy leaves out zero-point energy, which matters with so much hydrogen.", "The cohesive energy is relative to free atoms, and not to free molecules.", "An organic compound can lie far above the hull and still keep, since its bonds change only over high barriers.", "The groups are judged by their atoms' distances, and leave out bonds to metals.", "A label such as C1 counts that element's sites, in the structure's order.", "Our list of phases has no other structure of this formula, so none was compared.", "r²SCAN+rVV10 puts Cu's and Ag's filled d levels too high, so such a compound's gap is typically 0.6 to 1.1 eV too narrow, and can close."], "values": {"formation_energy_eV_per_atom": -0.37, "energy_above_hull_meV_per_atom": 118, "cohesive_energy_eV_per_atom": 4.51, "band_gap_eV": 3.9, "gap_is_direct": false, "least_direct_gap_eV": 3.91, "density_g_per_cm3": 1.96, "volume_Å3_per_atom": 8.37, "magnetic_order": "none", "formation_energy_with_spin_orbit_eV_per_atom": -0.369, "band_gap_with_spin_orbit_eV": 3.9, "least_direct_gap_with_spin_orbit_eV": 3.9, "covalent_groups_of_non_metals_per_formula_unit": {"C7H10": 3}, "dimensions_of_bonding": 0, "is_polar": true, "nearest_neighbours_Å": {"C–H": 1.08, "Sb–F": 1.89, "Cu–C": 2.14}, "neighbours": {"Cu": "6 C (3 at 2.14 and 3 at 2.15 Å)", "C1 and C5": "1 H at 1.08 Å, 2 C at 1.38 to 1.51 Å (C–C–C 107°) and 1 Cu at 2.14 to 2.15 Å", "C2 and C3": "1 H at 1.09 Å and 3 C at 1.51 to 1.56 Å", "C4, C6 and C7": "2 H at 1.09 Å (108 to 110° apart) and 2 C at 1.54 to 1.56 Å (C–C–C 95 to 103°)", "Sb": "6 F (3 at 1.89 and 3 at 1.90 Å) [SbF₆ octahedron]", "H1, H2, H3, H4, H5, H6, H7, H8, H9 and H10": "1 C at 1.08 to 1.09 Å", "F1 and F2": "1 Sb at 1.89 to 1.90 Å"}, "lowest_mixture_of_other_formulas": [{"formula": "CH4", "space_group": "I-43m", "share_of_atoms": 0.572, "formation_energy_eV_per_atom": -0.258, "structure_is_from": "the Materials Project"}, {"formula": "C", "share_of_atoms": 0.241}, {"formula": "HF", "space_group": "Cmc2_1", "share_of_atoms": 0.102, "formation_energy_eV_per_atom": -1.678, "structure_is_from": "our own calculations"}, {"formula": "SbF3", "space_group": "Ama2", "share_of_atoms": 0.068, "formation_energy_eV_per_atom": -2.51, "structure_is_from": "the Materials Project"}, {"formula": "Cu", "share_of_atoms": 0.017}], "energy_above_that_mixture_meV_per_atom": 118}, "structure": {"cell": {"a": 11.141, "c": 13.786}, "sites": [["Cu", "3a", 0, 0, -0.0012], ["C", "9b", 0.0014, 0.809, 0.0032], ["C", "9b", 0.0095, 0.7581, 0.1034], ["C", "9b", 0.0346, 0.4405, 0.7317], ["C", "9b", 0.0872, 0.6767, 0.085], ["C", "9b", 0.086, 0.2195, 0.9807], ["C", "9b", 0.0975, 0.5408, 0.8176], ["C", "9b", 0.2076, 0.4435, 0.0595], ["Sb", "3a", 0, 0, 0.7057], ["H", "9b", 0.0306, 0.341, 0.7359], ["H", "9b", 0.0526, 0.2245, 0.9077], ["H", "9b", 0.0444, 0.797, 0.4844], ["H", "9b", 0.031, 0.1283, 0.1657], ["H", "9b", 0.036, 0.5009, 0.8837], ["H", "9b", 0.0378, 0.5997, 0.0279], ["H", "9b", 0.1208, 0.7542, 0.8095], ["H", "9b", 0.1543, 0.0231, 0.4466], ["H", "9b", 0.1527, 0.7424, 0.6172], ["H", "9b", 0.1751, 0.0629, 0.3216], ["F", "9b", 0.0905, 0.9295, 0.6276], ["F", "9b", 0.1583, 0.0858, 0.7871]], "relaxed_in": "r²SCAN+rVV10", "before_relaxation": {"source": "a measured one from the Crystallography Open Database", "space_group": "R3", "cell": {"a": 11.358, "c": 14.034}, "sites": [["Cu", "3a", 0, 0, 0], ["C", "9b", 0.0019, 0.8075, 0.0034], ["C", "9b", 0.0102, 0.7572, 0.1023], ["C", "9b", 0.0346, 0.4436, 0.7309], ["C", "9b", 0.0873, 0.6783, 0.085], ["C", "9b", 0.0896, 0.2208, 0.9819], ["C", "9b", 0.0976, 0.5438, 0.815], ["C", "9b", 0.2078, 0.441, 0.0601], ["Sb", "3a", 0, 0, 0.7052], ["H", "9b", 0.0351, 0.356, 0.7359], ["H", "9b", 0.0357, 0.2194, 0.9291], ["H", "9b", 0.0383, 0.7918, 0.4762], ["H", "9b", 0.0439, 0.1391, 0.1596], ["H", "9b", 0.0448, 0.5089, 0.8747], ["H", "9b", 0.0463, 0.6132, 0.0317], ["H", "9b", 0.1183, 0.7439, 0.8051], ["H", "9b", 0.1624, 0.0335, 0.4403], ["H", "9b", 0.1659, 0.741, 0.6277], ["H", "9b", 0.1854, 0.0734, 0.3289], ["F", "9b", 0.0757, 0.9197, 0.6294], ["F", "9b", 0.1545, 0.0756, 0.7848]]}}, "measured": ["Measured at 100 K: a = 11.358 Å and c = 14.034 Å (Fianchini et al., Chemical communications (Cambridge, England), 2009; COD 7104966). The relaxed volume is 5.5% smaller. In the measured cell, the relaxed fractional coordinates put every atom but H within 0.16 Å of its measured place, and every H within 0.35 Å. A measured place of H is often rough, above all where it was found with X-rays, which hardly see H and put it too near the atom that it is bonded to."], "notes_on_the_results": {"notes": ["DFT reaches this structure both by itself and after a learned potential has taken the relaxation's first steps. No distortion of lower symmetry was looked for, except any that an order of spins or orbitals brings, so the crystal may be unstable against one.", "Its volume ends 5% smaller than in the measured structure from which it began. The calculation leaves out thermal and zero-point expansion.", "The strongest bonds, judged by their lengths, form separate CuC₂₁H₃₀ and SbF₆ groups, and the shortest contact between those is H–H at 2.24 Å. That joins two of one kind of part, and not parts of different kinds. Between atoms other than H it is C–F at 2.94 Å.", "The formation energy is relative to fcc Cu, graphite, rhombohedral Sb, H₂ molecules and F₂ molecules.", "No moments survive from a start with parallel spins.", "The band gap is indirect, from a point near k = (0, 0, 0.39) to Γ. At their nearest, the two edges' k-points lie 0.18 Å⁻¹ apart. The least direct gap lies at Γ. Here k is in the reciprocal axes of the conventional cell."]}, "run_times": {"relaxation_and_ground_state": ["The learned potential PET-MAD, first guess at the structure, which DFT may not use (59 atoms): 23 s on 4 vCPUs (Intel Xeon).", "r²SCAN+rVV10 single point, 3 runs (59 atoms, 3×3×3 k-mesh): from 10 s to 17 s (both of those: spin-polarised) on 16 vCPUs, summing to 39 s.", "r²SCAN+rVV10 relaxation, 4 runs (59 atoms): from 10 s (3×3×3 k-mesh, 3 steps) to 33 s (3×3×3 k-mesh, 10 steps) on 16 vCPUs, summing to 97 s.", "r²SCAN+rVV10 single point with band energies, 4 runs (59 atoms, 3×3×3 k-mesh): from 9 s to 30 s (both of those: bands at 19 k-points) on 16 vCPUs, summing to 78 s.", "r²SCAN+rVV10+SOC single point with band energies (59 atoms, 3×3×3 k-mesh, bands at 11 k-points): 21 s on 16 vCPUs (AMD EPYC).", "Together these used 64 vCPU-minutes."]}}